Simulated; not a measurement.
{"step": "cyclo[CCCHCHCHCH]* → cyclo[CCCCHCHCH]* + H*", "face": "Ir(111)", "about": "Part of a network of reactions for the thermal atomic layer deposition of Ir on itself. The slab was cut from the crystal at rev-vdW-DF2's lattice (a = 3.859 Å), and is 11.1 Å thick, with its lowest 67% of atoms held. In rev-vdW-DF2's tests of this slab with Cl, CO and an adatom, a finer k-mesh than the energies' moved an energy of adsorption by up to 0.02 eV (1.0%), a wider cell (where the site was the same) by 0.05 eV (2.3%), and more held layers by 0.06 eV (2.9%), where the percentages are of those energies' mean size.", "method": "Plane-wave PAW DFT in our DFT code. rev-vdW-DF2 made the structures and vibrations, from starts that learned potentials proposed, and r²SCAN+rVV10, optB88-vdW and RPBE are single points on those structures. optB88-vdW is close kin to rev-vdW-DF2, so their agreement shows little, and RPBE has no dispersion, so it binds large fragments too weakly. A star marks what is adsorbed. Each fragment is alone in its cell on a clean face, where a film that grows is crowded and rough. Energies are electronic, with no zero-point energy unless they say so. The slab is Ir96, with its lowest 64 atoms held, in a cell of 1.03 nm² by 30 Å, with a dipole correction. Its k-mesh is 2×2 shifted for structures and 3×3 shifted for energies, which are extrapolated from a Gaussian smearing of 0.2 eV. Each energy had a search for lower electronic states. rev-vdW-DF2's also tested for a magnet, and the other methods have spin only where it found one. Wavenumbers are with the slab held still, so by the reduced mass the stretch of a bond to one of its atoms is too low, by up to about half where that atom is much the lighter. Reactants and products are each at their lowest found, and apart, from runs that aren't among those timed here. Atoms count as bonded within 1.22 times the sum of their covalent radii plus 0.1 Å, and hollows of different stacking aren't told apart.", "search": "The learned potential PET-MAD began 18 scans and 40 guesses with the bonds half made, and refined the lowest, which it also tried at 24 other places. Another learned potential climbed from 32 copies of the lowest tops. DFT tried 1 of the lowest paths, and a lower one may exist. Moves between sites and conformers are taken to be faster than the step. One calculator jumped between all these structures, which is the likely cause of any warning on its trajectory's energy.", "known_errors": ["Against 15 barriers of small molecules on Ru, Rh, Ir and NiAl, derived from measurements (three are those of functionals that match molecular beams, one of them RPBE), the mean absolute error was 0.41 eV (46% of the mean size) in rev-vdW-DF2, 0.50 (55%) in r²SCAN+rVV10, 0.35 (39%) in optB88-vdW and 0.16 (18%) in RPBE. On average rev-vdW-DF2 put the 7 from the gas 0.56 eV (77%) too low, the 5 splittings on the surface 0.29 eV (31%) too low and the 3 recombinations 0.28 eV (22%) too high. In rev-vdW-DF2, 29 differences between them of over 0.2 eV (0.87 on average) were 58% off, and 86% had the right sign. So rev-vdW-DF2 missed our pass mark (0.2 eV and 25%, with differences under 50% off and 85% right in sign). RPBE met it. Trends between faces are barely tested. No measured case had a halogen, a precursor or a large ligand, or was on Mo or a silicide.", "A random 162 steps were searched again on PET-MAD alone, about three times as hard and from another seed. In rev-vdW-DF2 its top was over 0.1 eV lower (about 14% of a typical barrier) in 24, and that much higher in 11. Only 10 of the lower ones were converged saddles that lead to the products, and those were at most 0.5 eV lower.", "As a test of the program alone, VASP made r²SCAN+rVV10 single points on the same structures for 1099 steps of smaller fragments without spin. Its barriers differed from our DFT code's by a mean 0.004 eV (0.6% of their mean size), and by at most 0.03."], "outcome": "The top is a saddle that was converged on DFT's forces, with a negative curvature along its mode. DFT relaxations from its two sides gave the structures before and after it. Those could stop at 0.05 eV/Å, so either may be a shelf and no true minimum.", "top_above_the_reactants_eV": {"rev-vdW-DF2": 1.1, "r²SCAN+rVV10": 1.09, "optB88-vdW": 1.19, "RPBE": 1.3, "range": "0.21 eV, 18% of their mean size (0.10 eV without RPBE)"}, "reaction_energy_eV": {"rev-vdW-DF2": 0.63, "r²SCAN+rVV10": 0.6, "optB88-vdW": 0.68, "RPBE": 0.81, "range": "0.21 eV, 31% of their mean size (0.08 eV without RPBE)", "signs": "agree"}, "rates": {"about": "By transition-state theory, at kT/h over the highest in free energy of the top and the two sides, with no tunnelling, diffusion or count of equivalent paths. Where two fragments meet, a constant is per site, and is to be multiplied by both coverages. The adsorbate's atoms vibrate harmonically on a rigid slab, with imaginary modes and those under 50 cm⁻¹ raised to that, which understates the entropy of what is loosely bound.", "°C": [200, 300, 400], "forward": {"rev-vdW-DF2_zero_point_change_to_the_top_eV": -0.16, "rev-vdW-DF2_prefactor_over_the_top_at_300_°C_per_s": "4.0e+12", "log10_rate_constant_per_s": {"rev-vdW-DF2": [2.5, 4.3, 5.6], "r²SCAN+rVV10": [2.7, 4.4, 5.7], "optB88-vdW": [1.6, 3.6, 5.0], "RPBE": [0.4, 2.6, 4.1], "range": [2.3, 1.8, 1.6], "range_without_RPBE": [1.1, 0.8, 0.7]}}, "backward": {"rev-vdW-DF2_zero_point_change_to_the_top_eV": -0.02, "rev-vdW-DF2_prefactor_over_the_top_at_300_°C_per_s": "5.1e+12", "log10_rate_constant_per_s": {"rev-vdW-DF2": [7.9, 8.8, 9.4], "r²SCAN+rVV10": [7.7, 8.6, 9.2], "optB88-vdW": [7.5, 8.4, 9.1], "RPBE": [7.7, 8.6, 9.2], "range": [0.4, 0.4, 0.3], "range_without_RPBE": [0.4, 0.4, 0.3]}}}, "in_rev-vdW-DF2": {"apart": {"cyclo[CCCHCHCHCH]*": "C to 2 Ir (×2)", "cyclo[CCCCHCHCH]*": "C to 2 Ir; C to 1 Ir (×2)", "H*": "H to 1 Ir"}, "along_the_path": {"before": {"eV_against_the_top_on_the_structures_mesh": -1.1, "parting_C3–H4_Å": 1.09, "bonded": "C to 2 Ir (×2)"}, "top": {"eV_against_the_top_on_the_structures_mesh": 0.0, "parting_C3–H4_Å": 1.53, "bonded": "C to 1 Ir (×2); C to 2 Ir; H to 1 Ir"}, "after": {"eV_against_the_top_on_the_structures_mesh": -0.39, "parting_C3–H4_Å": 2.73, "bonded": "C to 1 Ir; C to 2 Ir (×2); H to 2 Ir"}}, "at_the_top": {"bonds_to_the_slab_Å": {"C1–Ir(s)": [2.06], "C2–Ir(s)": [2.0, 2.18], "C3–Ir(s)": [2.14], "H4–Ir(s)": [1.65]}, "own_bonds_Å": {"C1–C2": 1.42, "C2–C3": 1.42, "C3–C5": 1.4, "C5–C7": 1.41, "C1–C9": 1.41, "C7–C9": 1.41}, "bader_charge_e": -0.34, "bader_charges_e": {"C1": -0.15, "C2": -0.22, "C3": -0.16, "C5": 0.01, "C7": -0.01, "C9": 0.0}, "work_function_eV": {"clean": 5.75, "with_it": 4.93}, "d_band_centre_of_the_bonded_atoms_when_clean_eV": -2.13, "largest_move_of_a_slab_atom_Å": 0.3, "wavenumbers_cm-1": "771i 75 114 201 274 278 346 440 446 493 620 639 683 725 838 935 956 990 1030 1093 1145 1279 1291 1350 1446 1462 1960 3074 3090 3098", "structure_Å": "C1 0.00 0.00 1.89; C2 1.36 0.20 1.53; C3 2.15 1.29 2.00; H4 3.68 1.28 1.89; C5 1.72 1.93 3.17; H6 2.28 2.74 3.62; C7 0.47 1.54 3.71; H8 0.13 2.04 4.61; C9 -0.41 0.65 3.07; H10 -1.43 0.52 3.46; Ir(s) -0.77 -0.85 0.19; Ir(s) 2.06 -0.89 0.01; Ir(s) 0.63 1.56 -0.02; Ir(s) 3.41 1.57 0.29"}}, "run_times": ["a search for a fragment's poses with the learned potential PET-MAD (106 atoms): 422 s on 16 vCPUs (AMD EPYC).", "a search for a step's saddles with the learned potential PET-MAD (106 atoms): 1,494 s on 16 vCPUs (AMD EPYC).", "rev-vdW-DF2 search for a saddle and its ends in our DFT code, with the learned potential PET-MAD choosing the steps (106 atoms): 977 s on 16 vCPUs (AMD EPYC).", "rev-vdW-DF2 relaxation of a slab in our DFT code (96 atoms): 58 s on 16 vCPUs (AMD EPYC).", "rev-vdW-DF2 single point on a slab in our DFT code, with a search for lower electronic states, 3 runs (96 to 106 atoms): 37 to 716 s each on 16 vCPUs (AMD EPYC).", "r²SCAN+rVV10 single point on a slab in our DFT code, with a search for lower electronic states, 2 runs (96 to 106 atoms): 276 to 312 s each on 16 vCPUs (AMD EPYC).", "optB88-vdW single point on a slab in our DFT code, with a search for lower electronic states, 2 runs (96 to 106 atoms): 70 to 117 s each on 16 vCPUs (AMD EPYC).", "RPBE single point on a slab in our DFT code, with a search for lower electronic states, 2 runs (96 to 106 atoms): 52 to 87 s each on 16 vCPUs (AMD EPYC).", "searches for saddles and their ends with a learned potential, and not DFT (106 atoms): 19 s on one shared H100.", "rev-vdW-DF2 force constants of an adsorbate by finite differences in our DFT code, 2 runs (106 atoms): 861 to 1,246 s each on 16 vCPUs (AMD EPYC)."]}